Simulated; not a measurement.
{"capacitor": "A film of wurtzite Al₀.₈₆Sc₀.₁₄N (0001), 8 cation planes thick, at the polar bulk's lattice, between N-ended VN(111) electrodes", "model": "It's a periodic stack at 0 K, which starts as one domain with abrupt, coherent interfaces, though the search may move their outermost anions. One slab of the electrode joins the film's top to the next image's bottom, which shorts the capacitor. The cell's area is 60.9 Å², each plane has 7 of the film's cations, and the electrodes are strained onto it. The alloy is one ordered arrangement, with the same composition in every layer, and its rarer cations in zigzag chains of neighbours across the film, so its gap can differ from a random alloy's. Unless a change is named, the film starts stoichiometric, in whole bilayers. Polarisation is counted from the flat, layered form's, so it points to the metal-polar face.", "method": "Plane-wave PAW DFT in VASP 6.6.1 at 520 eV, with 4 irreducible k-points, Gaussian smearing of 0.15 eV and no spin. For each face the learned potential PET-MAD proposed structures, from a basin-hopping search of the registry and the outermost atoms' places, at one orientation of the electrode. Where it found several low ones, they were ranked by three DFT steps each, in a film of 6 cation planes whose middle was held as in the bulk. The whole stack's atoms and its third cell vector were then relaxed in r²SCAN+rVV10, with PET-MAD proposing the steps. Every other method is a single point on that structure. A barrier is the distance from the Fermi level to the film's band edge, extrapolated to its outermost cations along the straight line of the electrostatic potential at its middle's atoms, whose slope is the field. In a polar (001) fluorite that line is fitted with a tail from each face, which falls to 31% a plane, so its field is the one that the middle would have without the faces' distortions. r²SCAN+rVV10's edges are those of a crystal that repeats the film's middle, on a Γ-centred mesh and without spin–orbit coupling. Each other method's edges are those, moved by its difference from r²SCAN+rVV10 in the bulk. r²SCAN+rVV10, PBEsol, LDA and RPBE, whose gaps are too small, are each self-consistent in the whole stack. The values with HSE06's edges keep r²SCAN+rVV10's potential and Fermi level in the stack. The polarisation is the Berry phase of the crystal that repeats the middle, and the displacement field adds the electrons' response to the film's field, by PBEsol's optical permittivity. A layer's offset is null where it lacks a fifth or more of the bulk's anions. A contact is a pair within 1.2 times the sum of its covalent radii, and isn't a bond where anions lie between two metals.", "known_errors": "These ideal interfaces miss our marks against measured ones, which are rough, oxidised and full of defects. Our 52 barriers with HSE06's edges are a mean of 0.6 eV (28%) off, counting three that we couldn't calculate as wholly wrong, and their changes between electrodes 0.47 eV (94%), with 71% of signs right. In GaN the Fermi level always came out too near the valence band, by up to 1.2 eV. In our own tests, HSE06 in the whole stack differed from its edges alone by a mean of 0.15 eV, and by up to 0.7 (25%). An electrode twice as thick moved two stacks' barriers by up to 0.07 eV (3%), and Quantum ESPRESSO matched VASP's PBEsol barriers to a mean of 0.01 eV (under 1%). The barriers' changes on switching also miss our mark. Eight are a mean of 0.7 eV (130%) from measured ones, which is worse than guessing no change. SrRuO₃'s screening length on BaTiO₃ is 2.1 and 3.4 times two measured ones. An electrode twice as thick moved two stacks' changes by 0.05 eV (14 and 10%). Faces of nearly the same energy can have very different barriers, and the search can miss a lower one. Between HfO₂, Hf₀.₅Zr₀.₅O₂ and ZrO₂ on one electrode, beyond the usual shift between those films, 30% of the barriers differed by over 0.25 eV (14% of their mean), and the worst by 2.5 eV, which can reverse the change on switching. So such a difference may come from the face that was found, and not from the film or electrode.", "numerical_checks": "The relaxation took 15 DFT points, and left a largest force of 0.023 eV/Å. A single point with spin ended with moments of up to 0.87 µB, on V, and an energy 0.145 eV a cell lower. A finer k-mesh moves PBEsol's barriers by up to 0.001 eV (0.0% of its gap), and the voltage across the film from 0.135 to 0.136 V (by 0%). Spin moves r²SCAN+rVV10's barriers by up to 0.013 eV (0.3% of its gap), and the voltage across the film from 0.176 to 0.179 V (by 2%).", "the_film's_bulk": {"lattice": "stress-free", "atoms_in_its_cell": 28, "that_cell's_r²SCAN+rVV10_edges_A": [8.374, 8.395, 4.972], "angles_deg": [90.0, 90.0, 120.0], "gaps_eV": {"r²SCAN+rVV10": 3.91, "PBEsol": 3.4, "LDA": 3.35, "RPBE": 3.53, "TASK": 4.55, "HSE06": 4.85}, "the_polar_phase's_r²SCAN+rVV10_polarisation_across_the_film_uC_per_cm2": 123.4, "its_PBEsol_optical_permittivity": 5.12}, "the_electrodes": {"crystal": "rock-salt VN", "face": "N-ended VN(111)", "r²SCAN+rVV10_bulk_a_b_c_A": [4.097, 4.097, 4.097], "principal_strains_to_fit_the_film_percent": [-3.4, -3.7], "atomic_planes": 9, "atoms_in_its_first_plane": {"N": 9}}, "on_switching": {"about": "The downward state is the upward one inverted. Each polarity has its own lowest interfaces, so these include any change in their bonding or registry, which a real electrode may not follow. The effective screening length is ε₀ times the barrier's change over the displacement field's, and is negative where that bonding outweighs the imperfect screening.", "either_electrode": {"electron_barrier_with_the_polarisation_pointing_away_less_towards_it_eV": {"r²SCAN+rVV10": -0.18, "PBEsol": -0.14, "LDA": -0.14, "RPBE": -0.14, "the_methods_agree_in_sign": "yes", "PBEsol_on_a_finer_k-mesh": -0.14, "r²SCAN+rVV10_with_spin": -0.18}, "r²SCAN+rVV10_effective_screening_length_A": -0.006}}, "polarised_upwards": {"outcome": "It stays polar, with 100% of the bulk's polarisation across its middle.", "between_the_outermost_cation_planes_A": 17.43, "barriers_at_the_bottom_and_top_eV": {"HSE06's edges on r²SCAN+rVV10's line-up": {"for_electrons": [3.07, 3.25], "for_holes": [1.76, 1.59]}, "r²SCAN+rVV10": {"for_electrons": [2.75, 2.93], "for_holes": [1.15, 0.98]}, "PBEsol": {"for_electrons": [2.4, 2.53], "for_holes": [0.99, 0.86]}, "LDA": {"for_electrons": [2.36, 2.5], "for_holes": [0.98, 0.84]}, "RPBE": {"for_electrons": [2.5, 2.64], "for_holes": [1.02, 0.88]}, "PBEsol_on_a_finer_k-mesh": {"for_electrons": [2.4, 2.53], "for_holes": [0.99, 0.86]}, "r²SCAN+rVV10_with_spin": {"for_electrons": [2.76, 2.94], "for_holes": [1.14, 0.96]}}, "upward_field_in_the_film_MV_per_cm": {"r²SCAN+rVV10": 1.0, "PBEsol": 0.8, "LDA": 0.8, "RPBE": 0.8}, "r²SCAN+rVV10_in_the_middle": {"upward_polarisation_of_its_structure_at_no_field_uC_per_cm2": 123.6, "upward_displacement_field_uC_per_cm2": 124.1, "strain_across_the_film_percent": 0.0}, "r²SCAN+rVV10_cation_planes_from_the_bottom": {"height_A": [0.0, 2.47, 4.96, 7.45, 9.93, 12.42, 14.9, 17.43], "cations'_offset_above_their_layer's_anions_A": [0.52, 0.55, 0.56, 0.56, 0.56, 0.56, 0.56, 0.6], "that_offset_in_the_bulk_A": [0.56, 0.56, 0.56, 0.56, 0.56, 0.56, 0.56, 0.56], "states_at_the_Fermi_level_per_eV_and_cation": [0.00075, 0.00011, 1.5e-05, 8.1e-06, 4.7e-05, 0.00017, 0.002, 0.01], "cations'_mean_Bader_charge_e": [2.32, 2.33, 2.33, 2.33, 2.33, 2.33, 2.33, 2.34]}, "r²SCAN+rVV10_interfaces": {"bottom": {"outermost_cations_to_the_electrode's_first_plane_A": 3.11, "that_plane's_buckling_A": 0.21, "outermost_non-metals'_heights_beyond_those_cations_A": {"N": [0.01, 0.53, 0.55, 0.59, 0.6, 0.67, 0.7]}, "contacts_from_the_film_to_the_electrode": [{"pair": "N–V", "per_nm2": 9.9, "shortest_and_mean_A": [1.88, 2.11]}, {"pair": "Al–V", "per_nm2": 9.9, "shortest_and_mean_A": [2.62, 2.82]}, {"pair": "Sc–V", "per_nm2": 3.3, "shortest_and_mean_A": [3.05, 3.45]}], "Bader_charge_of_the_electrode's_nearer_half_e_per_nm2": 2.88, "outermost_non-metals'_mean_Bader_charges_e": {"N": -2.06}, "search": "PET-MAD relaxed 192 structures, and DFT tried 3. In J/m² over the chosen one they had 0.00, 0.01, 0.38 in r²SCAN+rVV10, roughly, and 0.00, 0.03, 0.26 on PET-MAD."}, "top": {"outermost_cations_to_the_electrode's_first_plane_A": 1.87, "that_plane's_buckling_A": 0.21, "outermost_non-metals'_heights_beyond_those_cations_A": {"N": [-0.64, -0.64, -0.63, -0.63, -0.57, -0.57, -0.5]}, "contacts_from_the_film_to_the_electrode": [{"pair": "Al–N", "per_nm2": 9.9, "shortest_and_mean_A": [1.93, 2.01]}, {"pair": "Sc–N", "per_nm2": 4.9, "shortest_and_mean_A": [2.37, 2.38]}, {"pair": "Sc–V", "per_nm2": 4.9, "shortest_and_mean_A": [2.85, 3.47]}, {"pair": "Al–V", "per_nm2": 4.9, "shortest_and_mean_A": [2.99, 3.01]}], "Bader_charge_of_the_electrode's_nearer_half_e_per_nm2": -6.72, "outermost_non-metals'_mean_Bader_charges_e": {"N": -2.28}, "search": "PET-MAD relaxed 192 structures, and DFT tried 2. In J/m² over the chosen one they had 0.00, 0.25 in r²SCAN+rVV10, roughly, and 0.00, 0.29 on PET-MAD."}}, "r²SCAN+rVV10_structure": {"formula": "N101Sc8Al48V36", "cell_A": [[8.374, 0.0, 0.0], [-4.201, 7.268, 0.0], [0.2, 3.965, 31.934]], "only_these_atoms_are_printed": "those from 0.7 Å inside the outermost cations' planes to 3.7 Å outside", "atoms_x_y_z_A": "N -0.87 4.60 -3.25; N 6.01 2.26 -3.18; N 0.47 6.99 -3.18; N 0.56 2.19 -3.13; N 3.29 6.99 -3.08; N 1.93 4.58 -3.07; N 4.64 4.56 -3.05; N -2.25 6.94 -3.05; N 3.27 2.16 -3.03; V 7.44 1.44 -2.57; V -0.86 6.04 -2.30; V 3.29 3.84 -1.83; N 7.34 1.61 -0.70; N 3.75 5.28 -0.67; N 4.39 2.64 -0.60; N 1.60 3.53 -0.59; N -1.41 4.78 -0.55; N 0.78 6.66 -0.53; Sc -3.94 7.25 -0.17; Al -0.26 3.30 -0.13; Al 5.52 1.16 -0.13; N 2.20 0.43 -0.01; Al 5.23 4.24 -0.01; Al 1.96 5.30 0.01; Al 2.69 2.18 0.14; Al -0.83 6.33 0.30; N 2.08 5.30 16.78; N 5.66 1.17 16.79; N 5.11 4.27 16.79; N -0.31 3.22 16.80; N -0.77 6.25 16.86; N 2.71 2.36 16.86; N 0.16 0.05 16.93; Al 4.52 2.57 17.36; Al -1.49 4.59 17.37; Al 7.44 1.52 17.37; Al 1.01 6.70 17.41; Al 3.83 5.53 17.41; Al 1.43 3.67 17.44; Sc 2.11 0.47 17.64; N 3.51 4.58 19.21; N -0.77 2.00 19.23; N 4.81 2.16 19.24; N 1.98 6.92 19.25; N 0.75 4.44 19.25; N -2.02 4.53 19.27; N 2.04 2.06 19.42; N -0.73 6.97 19.42; N -3.43 6.93 19.42; V 4.86 0.61 20.14; V 0.54 2.91 20.22; V 4.80 5.35 20.26; V 6.34 3.03 20.26; V 2.12 5.34 20.44; V 7.61 0.36 20.47; V 2.08 0.55 20.48; V 3.42 2.98 20.48; V -0.58 5.35 20.51"}}, "notes_on_the_results": {"doubts": ["In this stack, the bottom electrode's plane 2, counted from the film, rearranged, with atoms 0.9 Å (rms) from its crystal's sites."]}, "run_times": ["r²SCAN+rVV10 relaxation of the film's bulk crystal in VASP (28 atoms): 7,406 s on 32 vCPUs (AMD EPYC).", "r²SCAN+rVV10, PBEsol, LDA, RPBE, TASK band edges of the film's bulk crystal in VASP (28 atoms): 233 s on 32 vCPUs (AMD EPYC).", "HSE06 band edges of the film's bulk crystal in VASP (28 atoms): 884 s on 32 vCPUs (AMD EPYC).", "r²SCAN+rVV10 Berry phases and PBEsol optical permittivity of the film's bulk crystal in VASP (28 atoms): 1,209 s on 32 vCPUs (AMD EPYC).", "r²SCAN+rVV10 relaxation of an electrode's bulk crystal in VASP (8 atoms): 736 s on 16 vCPUs (AMD EPYC).", "search for an interface's structure with the learned potential PET-MAD, 2 runs (137 atoms): 892 to 905 s each on 32 vCPUs (AMD EPYC).", "first relaxation of a capacitor with the learned potential PET-MAD, 5 runs (165 to 193 atoms): 18 to 26 s each on 8 vCPUs (AMD EPYC, Intel Xeon).", "r²SCAN+rVV10 relaxation of a capacitor in VASP, with steps from PET-MAD, 6 runs (165 to 193 atoms): 3,450 to 18,439 s each on 32 vCPUs (AMD EPYC, Intel Xeon).", "r²SCAN+rVV10 single point of a capacitor in VASP, with Bader charges by critic2 (193 atoms): 1,987 s on 32 vCPUs (AMD EPYC).", "PBEsol, LDA, RPBE single points of a capacitor in VASP (193 atoms): 1,733 s on 32 vCPUs (Intel Xeon).", "PBEsol single point of a capacitor in VASP (193 atoms): 1,852 s on 32 vCPUs (AMD EPYC).", "r²SCAN+rVV10 single point of a capacitor with spin in VASP (193 atoms): 8,770 s on 32 vCPUs (Intel Xeon).", "single points of a capacitor in VASP, with no result: 2,513 s on 32 vCPUs (Intel Xeon).", "r²SCAN+rVV10 band edges and Berry phase of a crystal that repeats the film's middle in VASP (28 atoms): 103 s on 32 vCPUs (AMD EPYC)."]}